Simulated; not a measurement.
{"material": "amorphous SiO₂/largely crystalline HfO₂ with an oxide layer of 75% Ga and 25% La", "family": "dipole layers between amorphous silica and largely crystalline hafnia", "design": {"dopant": "Ga", "codopant": "La", "share": 25}, "added_cations_1e14_per_cm2": {"Ga": 5.44, "La": 1.81}, "method": "Learned potentials made this structure. NEP89 quenched the two films, and PET-MAD relaxed them, and then, with every mass set to 25 u, melted the middle of the stack at 5000 K, held it at 3200 K for 4.5 ps, cooled it to 1400 K in 9 ps and then to 100 K, and relaxed it. r²SCAN at 500 eV (PAW, Γ point, dipole correction) then relaxed it for up to 12 steps, towards 0.12 eV/Å. Atoms tagged 0 stayed where the potentials put them, and those tagged 2 moved as one body. The undoped stacks' and crystalline oxides' values were calculated beforehand in the DFT code, with the same PAW files. A threshold shift is the vacuum step of a blank, which is the same stack with a layer of HfO₂, less this stack's.", "check_against_measurements": "This method missed its check: for six elements, differences between mean shifts were 0.32 V off, where 0.25 was allowed and predicting no change gives 0.44. That supports a large change's direction, and not its size. The other quantities are unchecked. No measured shift was compared for Ga.", "limits": "There is no silicon channel, gate metal or fixed charge, and the layer was put at the interface by hand. The potentials have no explicit long-range electrostatics. PET-MAD's energies favour large dipoles more than r²SCAN's do, so it probably exaggerates differences between layers. The slab's free faces can set its gap. The melt's height is fixed by an assumed volume for each oxide, which the added thickness mostly repeats.", "note": "This is one small glass. Its step scatters from glass to glass by 0.6 to 1.2 V, depending on the layer, so only the mean of many is a prediction. A state's shares are as the DFT code divides it among the atoms, and another division would give other shares.", "zero_of_the_shifts": "The blank only adds HfO₂ to HfO₂, which should shift nothing, yet its vacuum step lies 0.26 ± 0.05 V from that of the stack with no layer, for an unknown cause. So the zero of these shifts is unsure by about that much, and those from the blank were mostly more negative than the measured ones. This layer's mean shift is negative from the blank and positive from the stack with no layer, so the calculation doesn't show which way it moves a threshold.", "threshold_shift_of_all_cells_V": {"mean": -0.151, "standard_error": 0.07, "cells": 128, "mean_from_the_stack_with_no_layer": 0.114}, "r2SCAN": {"vacuum_step_hafnia_less_silica_eV": -1.254, "slab_gap_eV": 4.173, "highest_filled_state_shares": {"Si": 0.0, "O": 0.95, "Hf": 0.04, "La": 0.01, "Ga": 0.0}, "lowest_empty_state_shares": {"Si": 0.06, "O": 0.57, "Hf": 0.08, "La": 0.05, "Ga": 0.24}, "threshold_shift_V": 0.013, "largest_force_left_eV_per_angstrom": 0.103, "dopants": {"Ga": {"effective_coordination_number": 3.84, "oxygen_bond_angstrom": 1.85, "share_of_its_oxygens_on_Si": 0.52, "share_of_its_oxygens_on_Hf": 0.52}, "La": {"effective_coordination_number": 4.73, "oxygen_bond_angstrom": 2.414, "share_of_its_oxygens_on_Si": 0.5, "share_of_its_oxygens_on_Hf": 0.6}}, "Si_O_Si_bridges": 40, "oxygens_on_one_Si": 16, "O_O_bonds": 0}, "structure_from_the_learned_potentials": {"cell_angstrom": [10.5, 10.5, 29.0], "elements": "Si Si O O O O Si Si O Si Si Si O O Si O O O O O Si Si Si O Si Si O O Si Si O Si O O O O O Si Si O O O O O O O O O O O Si O Si O O O Si O O O Si O O O O O O O O Si Si O O O O O Hf Hf Hf O O O Hf O O O O O Hf O Hf O Hf O O O O Hf O O Hf O Hf Hf Hf O O Hf Hf O Hf O O O O O Hf O O O O O Hf Hf Hf O Hf O Hf O O O O O O Hf O O O O O Hf O Hf O La O Ga La O Ga Ga O Ga O O Ga O O Ga O O O O", "tags": "11101110100010000010101010011111000100001110011001001010010111100110010111211111121212222121212112221222111211222212111221212112221111222222112111111111111111111111", "positions_angstrom": [[0.032, 9.56, 14.251], [8.191, 0.982, 9.28], [1.891, 5.668, 9.62], [2.651, 1.291, 7.313], [10.216, 10.243, 12.839], [8.335, 1.422, 12.427], [5.802, 8.282, 11.246], [8.625, 1.405, 6.204], [5.758, 2.052, 13.108], [2.862, 2.906, 7.244], [1.826, 6.92, 8.596], [10.411, 3.842, 6.154], [5.741, 6.98, 12.236], [6.499, 3.457, 7.477], [7.624, 4.631, 7.521], [4.256, 3.054, 6.322], [7.015, 5.874, 6.697], [8.949, 10.359, 5.781], [7.129, 8.062, 10.305], [7.37, 8.236, 5.655], [9.678, 0.842, 11.77], [3.783, 0.12, 7.351], [2.892, 4.484, 10.07], [3.461, 9.398, 6.319], [7.85, 4.046, 15.635], [7.291, 8.768, 8.862], [8.755, 1.414, 7.847], [9.462, 4.177, 15.581], [1.482, 2.745, 12.406], [7.894, 3.904, 10.369], [0.368, 1.897, 11.613], [4.517, 5.86, 12.256], [2.096, 7.242, 5.45], [6.136, 8.044, 7.971], [7.091, 1.838, 5.717], [4.572, 3.313, 15.379], [9.135, 4.276, 7.067], [0.604, 6.722, 5.938], [6.324, 7.329, 6.508], [3.176, 3.6, 8.702], [9.345, 8.58, 14.788], [1.137, 8.419, 13.842], [7.652, 2.365, 9.891], [7.843, 4.937, 9.085], [9.776, 2.42, 5.572], [7.051, 5.466, 15.968], [1.8, 8.275, 9.5], [1.421, 3.504, 6.737], [3.222, 7.095, 7.773], [9.249, 4.118, 11.209], [3.409, 7.758, 6.295], [8.639, 8.682, 7.902], [6.253, 3.588, 12.923], [4.869, 7.239, 5.786], [4.349, 8.19, 10.516], [10.0, 7.893, 5.672], [8.78, 8.806, 6.254], [2.601, 10.082, 11.195], [7.026, 10.352, 9.109], [6.691, 4.078, 11.455], [1.471, 0.865, 16.499], [5.104, 4.695, 13.281], [2.251, 3.594, 11.267], [5.224, 0.85, 7.126], [3.758, 9.966, 8.812], [3.01, 0.394, 16.874], [4.187, 5.188, 10.794], [0.204, 5.249, 5.317], [0.657, 6.54, 7.555], [3.112, 9.121, 10.014], [5.748, 2.313, 6.605], [9.318, 0.318, 10.27], [3.542, 9.36, 19.149], [6.319, 2.85, 19.81], [7.866, 2.502, 23.678], [8.069, 0.863, 18.246], [4.799, 5.066, 16.018], [4.721, 4.041, 19.575], [7.159, 6.143, 18.219], [5.517, 7.48, 17.917], [9.111, 6.133, 13.392], [2.616, 6.007, 23.671], [10.19, 7.925, 19.574], [10.307, 2.505, 23.62], [1.114, 2.107, 20.079], [7.868, 6.001, 23.673], [2.609, 9.506, 23.675], [10.261, 7.758, 21.664], [9.012, 7.754, 23.25], [3.49, 6.017, 19.343], [6.425, 9.502, 22.15], [8.919, 9.466, 19.569], [9.013, 0.751, 23.252], [1.194, 6.207, 15.149], [7.538, 4.249, 21.861], [7.921, 7.933, 17.375], [0.622, 7.726, 17.908], [3.759, 0.753, 23.25], [5.011, 0.752, 21.666], [7.541, 0.75, 21.864], [9.882, 4.59, 19.454], [5.012, 7.751, 21.664], [3.759, 7.755, 23.247], [3.762, 4.254, 23.252], [9.89, 0.809, 19.556], [0.979, 9.709, 20.076], [9.154, 2.675, 19.642], [1.176, 6.007, 22.144], [2.953, 7.593, 14.612], [0.888, 6.065, 19.978], [6.426, 6.001, 22.149], [7.54, 7.753, 21.862], [5.011, 4.252, 21.667], [10.263, 0.753, 21.665], [6.185, 9.216, 19.997], [10.308, 6.006, 23.618], [1.964, 6.294, 18.011], [0.65, 0.008, 15.397], [3.637, 2.403, 19.208], [2.289, 7.757, 21.856], [2.291, 0.756, 21.859], [8.831, 6.378, 19.5], [6.425, 2.499, 22.151], [7.179, 9.544, 18.356], [1.173, 9.506, 22.145], [0.814, 0.735, 17.994], [2.502, 0.804, 19.428], [10.304, 9.506, 23.62], [1.176, 2.505, 22.147], [2.614, 2.506, 23.676], [6.831, 10.293, 14.538], [5.628, 9.902, 16.988], [0.598, 4.697, 17.785], [2.933, 7.848, 16.691], [5.05, 9.502, 23.618], [9.013, 4.25, 23.248], [5.056, 2.502, 23.624], [5.058, 6.006, 23.624], [7.861, 9.502, 23.683], [2.29, 4.255, 21.861], [6.123, 6.026, 20.029], [0.96, 4.235, 15.791], [10.262, 4.251, 21.662], [4.67, 7.674, 19.67], [7.21, 2.768, 16.422], [5.213, 1.268, 15.515], [3.615, 9.517, 14.185], [9.409, 4.404, 12.979], [6.894, 8.089, 15.11], [2.854, 5.069, 16.582], [6.841, 0.511, 12.861], [3.906, 9.254, 17.309], [2.472, 1.729, 13.219], [10.33, 7.022, 14.29], [3.21, 6.499, 12.946], [4.829, 6.903, 15.066], [2.946, 0.024, 12.856], [0.649, 3.727, 13.486], [1.526, 2.378, 16.012], [7.58, 2.669, 18.412], [5.502, 4.688, 17.868], [7.597, 3.817, 13.934], [5.932, 9.702, 11.984], [8.266, 4.423, 18.145]]}, "structure_after_r2SCAN": {"cell_angstrom": [10.5, 10.5, 29.0], "elements": "Si Si O O O O Si Si O Si Si Si O O Si O O O O O Si Si Si O Si Si O O Si Si O Si O O O O O Si Si O O O O O O O O O O O Si O Si O O O Si O O O Si O O O O O O O O Si Si O O O O O Hf Hf Hf O O O Hf O O O O O Hf O Hf O Hf O O O O Hf O O Hf O Hf Hf Hf O O Hf Hf O Hf O O O O O Hf O O O O O Hf Hf Hf O Hf O Hf O O O O O O Hf O O O O O Hf O Hf O La O Ga La O Ga Ga O Ga O O Ga O O Ga O O O O", "tags": "11101110100010000010101010011111000100001110011001001010010111100110010111211111121212222121212112221222111211222212111221212112221111222222112111111111111111111111", "positions_angstrom": [[-0.025, 9.524, 14.122], [8.171, 0.994, 9.268], [1.876, 5.67, 9.616], [2.651, 1.291, 7.313], [10.184, 10.207, 12.715], [8.314, 1.42, 12.408], [5.771, 8.266, 11.202], [8.625, 1.405, 6.204], [5.678, 2.019, 12.986], [2.862, 2.906, 7.244], [1.826, 6.92, 8.596], [10.411, 3.842, 6.154], [5.698, 6.978, 12.217], [6.499, 3.457, 7.477], [7.624, 4.631, 7.521], [4.256, 3.054, 6.322], [7.015, 5.874, 6.697], [8.949, 10.359, 5.781], [7.125, 8.047, 10.299], [7.37, 8.236, 5.655], [9.65, 0.859, 11.721], [3.783, 0.12, 7.351], [2.881, 4.488, 10.053], [3.461, 9.398, 6.319], [7.747, 3.994, 15.543], [7.291, 8.768, 8.862], [8.755, 1.414, 7.847], [9.362, 4.123, 15.404], [1.456, 2.749, 12.364], [7.86, 3.902, 10.36], [0.339, 1.912, 11.572], [4.465, 5.862, 12.208], [2.096, 7.242, 5.45], [6.136, 8.044, 7.971], [7.091, 1.838, 5.717], [4.442, 3.252, 15.252], [9.135, 4.276, 7.067], [0.604, 6.722, 5.938], [6.324, 7.329, 6.508], [3.176, 3.6, 8.702], [9.273, 8.574, 14.663], [1.065, 8.377, 13.699], [7.618, 2.367, 9.873], [7.843, 4.937, 9.085], [9.776, 2.42, 5.572], [6.929, 5.411, 15.841], [1.777, 8.284, 9.475], [1.421, 3.504, 6.737], [3.222, 7.095, 7.773], [9.192, 4.097, 11.229], [3.409, 7.758, 6.295], [8.639, 8.682, 7.902], [6.161, 3.561, 12.839], [4.869, 7.239, 5.786], [4.323, 8.155, 10.473], [10.0, 7.893, 5.672], [8.78, 8.806, 6.254], [2.589, 10.075, 11.166], [7.026, 10.352, 9.109], [6.612, 4.08, 11.388], [1.348, 0.834, 16.393], [5.028, 4.681, 13.229], [2.248, 3.593, 11.244], [5.224, 0.85, 7.126], [3.758, 9.966, 8.812], [2.868, 0.368, 16.839], [4.186, 5.195, 10.741], [0.204, 5.249, 5.317], [0.657, 6.54, 7.555], [3.095, 9.112, 9.993], [5.748, 2.313, 6.605], [9.305, 0.333, 10.23], [3.395, 9.292, 19.03], [6.149, 2.802, 19.659], [7.694, 2.442, 23.514], [7.894, 0.81, 18.118], [4.687, 5.008, 15.868], [4.543, 4.002, 19.419], [7.019, 6.087, 18.068], [5.378, 7.414, 17.763], [8.982, 6.11, 13.349], [2.444, 5.947, 23.507], [10.036, 7.869, 19.409], [10.136, 2.445, 23.456], [0.949, 2.042, 19.914], [7.696, 5.941, 23.508], [2.437, 9.446, 23.511], [10.089, 7.698, 21.5], [8.84, 7.694, 23.086], [3.338, 5.948, 19.197], [6.254, 9.442, 21.986], [8.768, 9.402, 19.405], [8.841, 0.691, 23.088], [1.095, 6.192, 15.05], [7.367, 4.189, 21.697], [7.782, 7.87, 17.211], [0.455, 7.647, 17.738], [3.588, 0.693, 23.086], [4.84, 0.692, 21.502], [7.369, 0.69, 21.7], [9.741, 4.53, 19.285], [4.84, 7.691, 21.499], [3.588, 7.695, 23.083], [3.59, 4.194, 23.088], [9.723, 0.755, 19.406], [0.822, 9.644, 19.911], [8.992, 2.629, 19.495], [1.004, 5.947, 21.98], [2.854, 7.568, 14.531], [0.735, 6.011, 19.818], [6.254, 5.941, 21.985], [7.368, 7.694, 21.698], [4.84, 4.193, 21.503], [10.091, 0.693, 21.5], [6.047, 9.135, 19.84], [10.137, 5.946, 23.453], [1.814, 6.239, 17.864], [0.604, -0.02, 15.245], [3.46, 2.365, 19.085], [2.118, 7.698, 21.692], [2.119, 0.697, 21.695], [8.681, 6.308, 19.342], [6.253, 2.439, 21.986], [7.04, 9.48, 18.209], [1.001, 9.447, 21.981], [0.62, 0.68, 17.841], [2.345, 0.742, 19.259], [10.132, 9.447, 23.456], [1.004, 2.446, 21.983], [2.443, 2.446, 23.512], [6.745, 10.25, 14.448], [5.479, 9.875, 16.89], [0.458, 4.646, 17.626], [2.799, 7.805, 16.593], [4.879, 9.442, 23.454], [8.841, 4.191, 23.084], [4.885, 2.442, 23.46], [4.886, 5.946, 23.459], [7.689, 9.443, 23.519], [2.119, 4.196, 21.697], [5.97, 5.969, 19.872], [0.885, 4.197, 15.648], [10.09, 4.192, 21.498], [4.529, 7.603, 19.511], [7.089, 2.702, 16.284], [5.113, 1.213, 15.402], [3.523, 9.508, 14.158], [9.32, 4.368, 13.002], [6.819, 8.008, 14.935], [2.746, 5.023, 16.439], [6.804, 0.505, 12.79], [3.78, 9.209, 17.194], [2.435, 1.729, 13.176], [10.243, 7.005, 14.177], [3.132, 6.479, 12.855], [4.724, 6.883, 14.966], [2.88, 0.022, 12.827], [0.622, 3.733, 13.432], [1.421, 2.347, 15.922], [7.427, 2.62, 18.291], [5.362, 4.63, 17.723], [7.484, 3.775, 13.851], [5.885, 9.689, 11.927], [8.136, 4.358, 17.953]]}, "run_times": ["melt and quench of 2 cells with the learned potential PET-MAD, 64 runs (164 atoms): 2,254 to 5,695 s each on 4 vCPUs (AMD EPYC, Intel Xeon).", "r²SCAN relaxation, 128 runs (164 atoms): 129 to 1,368 s each on 16 vCPUs (AMD EPYC, Intel Xeon).", "HSE06 single point, 4 runs (164 atoms): 398 to 776 s each on 16 vCPUs (AMD EPYC)."]}